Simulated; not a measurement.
{"formula": "SrGe2VO7", "space_group": "C2", "property": "refractive index and optical absorption", "method": {"name": "r²SCAN+U by independent particles, moved to HSE06's gap, without excitons, local fields, phonons or spin–orbit coupling", "program": "dft", "known_error": "We have no test on magnets, and in our tests on 54 other crystals with direct gaps over 1.2 eV, it missed the refractive index measured below the gap by 3% on average."}, "notes": ["In a magnet one shift for all transitions is crude, and those within an ion's own shell, which colour many such crystals, are missing.", "The onsets share the error of HSE06's gap. In our tests on seven magnetic oxides of Ti or V, HSE06's gap was 0.9 to 2.2 eV wider than the measured one.", "Coordinates of k are in the reciprocal axes of the conventional cell.", "The remaining notes are on the crystal's structure and ground state.", "r²SCAN+U can choose the wrong magnetic order, or give one to a crystal that really has none.", "A U can give moments to a compound with one d electron that really has none, as it does the metal SrVO₃, and VO₂, whose ions really pair."], "structure": {"cell": {"a": 6.956, "b": 8.47, "c": 4.741, "beta": 97.71}, "sites": [["Sr", "2a", 0, 0, 0], ["Ge", "4c", 0.2227, 0.2634, 0.4343], ["V", "2a", 0, 0.5861, 0], ["O", "2b", 0, 0.1712, 0.5], ["O", "4c", 0.1229, 0.7694, 0.2512], ["O", "4c", 0.1724, 0.4335, 0.2325], ["O", "4c", 0.195, 0.6127, 0.7823]], "relaxed_in": "r²SCAN+U (U = 1 eV on V)", "starting_structure": "a calculated one from the Alexandria database"}, "values": {"refractive_index_at_long_wavelengths": 1.93, "electronic_permittivity": 3.71, "refractive_index_at_589_nm": 1.98, "refractive_index_at_589_nm_by_polarisation": {"along b": 1.93, "at 44° from c": 1.94, "at 36° from a": 2.06}, "birefringence_at_long_wavelengths": 0.102, "birefringence_at_589_nm": 0.122, "abbe_number": 23, "onset_of_direct_absorption_at_1_per_μm_eV": 3.35, "onset_above_band_gap_eV": 0.07, "onset_of_direct_absorption_at_10_per_μm_eV": 3.44, "direct_absorption_at_589_nm_per_μm": 0, "efficiency_of_an_ideal_solar_cell_0.5_μm_thick_by_direct_absorption_percent": 1.3}, "ground_state": {"method": "r²SCAN+U", "program": "dft", "energy_above_hull_meV_per_atom": 76, "magnetic_order": "ferromagnetic"}, "notes_on_the_results": {"notes": ["Every transition is moved up by 1.66 eV, which makes the least direct gap 3.35 eV, as in HSE06. The band gap in HSE06 is 3.29 eV, and without phonons nothing is absorbed between the two.", "The transition across r²SCAN+U's least direct gap, at a point near k = (0.72, 0.08, 0.06), is weak: its Kane energy 2|p|²/m is 0.02 eV, as a mean over polarisations. No transition at that point up to 3.0 eV higher has a mean Kane energy of 1 eV. But absorption is strong just above that gap, so the transition across the least direct gap doesn't describe the edge.", "Up to 10 eV, the mean ε₂, smoothed by 0.1 eV, has 6 peaks, of which the lowest in energy and the most prominent are 0.89 at 3.5 eV, 2.9 at 5.5 eV, 3.3 at 6.5 eV and 3.3 at 7.2 eV."]}, "run_times": {"this_property": ["HSE06 single point with band energies (11 atoms, 54 k-points, bands at 8 k-points, spin-polarised): 44 s on 16 vCPUs (AMD EPYC).", "r²SCAN+U single point with independent-particle optics (11 atoms, 288 k-points, 89 bands, k·p interpolation between the k-points, spin-polarised): 56 s on 16 vCPUs (AMD EPYC).", "r²SCAN+U single point with independent-particle optics (11 atoms, 288 k-points, 1 k-point for the optics, 26 empty bands, spin-polarised): 40 s on 16 vCPUs (AMD EPYC).", "Together these used 37 vCPU-minutes."]}}